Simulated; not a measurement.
{"formula": "CaLaIrZn", "space_group": "Amm2", "property": "relaxed structure and formation energy", "method": {"name": "r²SCAN", "program": "our DFT code", "known_error": "On alloys and other crystals with few anions or none in our tests, it missed measured formation enthalpies by 0.05 eV per atom and volumes by 1.5% on average. Its competing phases and elements may have used any of our builds. Put on one zero, their energies agreed within 0.13 meV per atom in nine of ten, but about one magnetic run in fifty ended in another state."}, "notes": ["A learned potential took the relaxation's first steps, and DFT finished it. No distortion of lower symmetry was looked for, except any that an order of spins or orbitals brings, so the crystal may be unstable against one.", "The values with spin–orbit coupling rest on a further run, with no atom moved. All the others leave it out. In our tests on six compounds, our DFT code and VASP differed by 0.01 eV per atom on average in the coupling's effect on the formation energy.", "The hull is built from a list of measured and predicted phases of these elements, in the same method. Most of those were relaxed by a learned potential and then loosely by DFT, which in a few left the potential's cell as it was.", "In our tests the cohesive energies of 22 transition metals missed by 0.4 eV per atom on average, and a compound carries its elements' errors in proportion.", "The states at the Fermi level are averaged over about 0.1 eV.", "Our list of phases has no other structure of this formula, so none was compared."], "values": {"formation_energy_eV_per_atom": -0.536, "energy_above_hull_meV_per_atom": 0, "cohesive_energy_eV_per_atom": 4.19, "band_gap_eV": 0.0, "states_at_fermi_level_per_eV_per_atom": 0.6, "unenhanced_sommerfeld_coefficient_mJ_per_K2_per_mol_of_atoms": 1.42, "density_g_per_cm3": 7.37, "volume_Å3_per_atom": 24.59, "magnetic_order": "none", "formation_energy_with_spin_orbit_eV_per_atom": -0.519, "band_gap_with_spin_orbit_eV": 0.0, "states_at_fermi_level_with_spin_orbit_per_eV_per_atom": 0.64, "dimensions_of_bonding": 3, "is_polar": true, "nearest_neighbours_Å": {"Ir–Zn": 2.6, "La–Ir": 3.02, "Ca–Zn": 3.07}, "neighbours": {"Ca": "4 Zn at 3.07 Å, 3 Ir (1 at 3.22 and 2 at 3.24 Å) and 6 La (2 at 3.80 and 4 at 3.86 Å)", "La": "4 Ir at 3.02 Å, 3 Zn (2 at 3.10 and 1 at 3.41 Å) and 6 Ca (2 at 3.80 and 4 at 3.86 Å)", "Ir": "2 Zn at 2.60 Å (105° apart), 4 La at 3.02 Å and 3 Ca (1 at 3.22 and 2 at 3.24 Å)", "Zn": "2 Ir at 2.60 Å (105° apart), 4 Ca at 3.07 Å and 3 La (2 at 3.10 and 1 at 3.41 Å)"}, "lowest_mixture_of_other_formulas": [{"formula": "Ca3IrZn2", "space_group": "Pnma", "share_of_atoms": 0.462, "formation_energy_eV_per_atom": -0.378, "structure_is_from": "Alexandria"}, {"formula": "La5Ir3", "space_group": "P4/ncc", "share_of_atoms": 0.308, "formation_energy_eV_per_atom": -0.729, "structure_is_from": "the Materials Project"}, {"formula": "LaIrZn", "space_group": "Pnma", "share_of_atoms": 0.173, "formation_energy_eV_per_atom": -0.681, "structure_is_by_analogy": true}, {"formula": "CaZn2", "space_group": "Imma", "share_of_atoms": 0.058, "formation_energy_eV_per_atom": -0.318, "structure_is_from": "the Materials Project"}], "energy_above_that_mixture_meV_per_atom": -2}, "structure": {"cell": {"a": 4.131, "b": 4.18, "c": 11.391}, "sites": [["Ca", "2a", 0, 0, 0], ["La", "2b", 0.5, 0, 0.2798], ["Ir", "2a", 0, 0, 0.7174], ["Zn", "2b", 0.5, 0, 0.579]], "relaxed_in": "r²SCAN", "before_relaxation": {"source": "a calculated one from the Alexandria database", "space_group": "Amm2", "cell": {"a": 4.164, "b": 4.184, "c": 11.443}, "sites": [["Ca", "2a", 0, 0, 0], ["La", "2b", 0.5, 0, 0.2802], ["Ir", "2a", 0, 0, 0.72], ["Zn", "2b", 0.5, 0, 0.578]]}}, "notes_on_the_results": {"notes": ["The formation energy is relative to fcc Ca, double hcp La, fcc Ir and hcp Zn.", "The relaxed crystal is itself among the listed phases, one from Alexandria.", "No lower state came from starting with parallel spins."]}, "run_times": {"relaxation_and_ground_state": ["The learned potential PET-MAD, first guess at the structure, which DFT may not use (4 atoms): 12 s on 4 vCPUs (AMD EPYC).", "Our DFT code, r²SCAN single point, 4 runs (4 atoms): from 7 s (324 k-points, light settings) to 15 s (324 k-points, spin-polarised, light settings) on 4 vCPUs (AMD EPYC), summing to 44 s.", "Our DFT code, r²SCAN relaxation (4 atoms, 400 k-points, 5 steps): 19 s on 4 vCPUs (AMD EPYC).", "Our DFT code, r²SCAN relaxation (4 atoms, 2,048 k-points, 5 steps): 22 s on 16 vCPUs (AMD EPYC).", "Our DFT code, r²SCAN single point with band energies (4 atoms, 480 k-points, bands at 358 k-points): 20 s on 4 vCPUs (AMD EPYC).", "Our DFT code, r²SCAN single point with density of states (4 atoms, 1,500 k-points): 31 s on 4 vCPUs (AMD EPYC).", "Our DFT code, r²SCAN+SOC single point with density of states (4 atoms, 1,500 k-points): 30 s on 16 vCPUs (AMD EPYC).", "Together these used 22 vCPU-minutes."]}}